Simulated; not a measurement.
{"formula": "C18H4Cl4N4S4", "space_group": "P-1", "property": "refractive index and optical absorption", "method": {"name": "r²SCAN+rVV10 by independent particles, moved to HSE06's gap, without excitons, local fields, phonons or spin–orbit coupling", "program": "dft", "known_error": "In our tests on three crystals of molecules or rare-gas atoms the refractive index was 6 to 9% too high, partly because their relaxed cells are denser than the measured ones."}, "notes": ["Local fields, which are strong in a molecule or a molecular ion, would lower the index most along its bonds, and can halve the birefringence.", "The onsets rest on HSE06's gap, which is too narrow in such crystals, and leave out excitons, which lower a real edge and so take back much of that error, or reverse it. In our two tests, that gap lay 0.3 and 0.4 eV above the measured edge of absorption.", "Coordinates of k are in the reciprocal axes of the conventional cell."], "caution": "The crystal's structure or ground state is in some doubt; see the notes after the results.", "structure": {"cell": {"a": 6.064, "b": 7.554, "c": 10.287, "alpha": 87.89, "beta": 78.63, "gamma": 78.41}, "sites": [["C", "2i", 0.0013, 0.0335, 0.0599], ["C", "2i", 0.1089, 0.6054, 0.2886], ["C", "2i", 0.1116, 0.7103, 0.506], ["C", "2i", 0.1145, 0.8101, 0.7106], ["C", "2i", 0.1227, 0.3061, 0.6999], ["C", "2i", 0.1209, 0.198, 0.4833], ["C", "2i", 0.121, 0.0997, 0.2779], ["C", "2i", 0.224, 0.6117, 0.3906], ["C", "2i", 0.2359, 0.208, 0.5878], ["H", "2i", 0.4001, 0.5405, 0.3834], ["H", "2i", 0.4129, 0.1386, 0.5795], ["N", "2i", 0.2279, 0.7167, 0.6061], ["N", "2i", 0.2357, 0.1023, 0.372], ["S", "2i", 0.2412, 0.8317, 0.8455], ["S", "2i", 0.2485, 0.9901, 0.128], ["Cl", "2i", 0.2491, 0.4907, 0.1446], ["Cl", "2i", 0.2677, 0.3238, 0.8252]], "relaxed_in": "r²SCAN+rVV10", "starting_structure": "a measured one from the Crystallography Open Database"}, "values": {"refractive_index_at_long_wavelengths": 2.23, "electronic_permittivity": 5.32, "refractive_index_at_589_nm": 3.08, "refractive_index_at_589_nm_by_polarisation": {"at 26° from b": 1.68, "at 27° from a": 2.15, "at 19° from c": 5.37}, "birefringence_at_long_wavelengths": 1.393, "birefringence_at_589_nm": 3.684, "abbe_number": null, "onset_of_direct_absorption_at_1_per_μm_eV": 1.97, "onset_above_band_gap_eV": 0.14, "onset_of_direct_absorption_at_10_per_μm_eV": 1.99, "direct_absorption_at_589_nm_per_μm": 24, "efficiency_of_an_ideal_solar_cell_0.5_μm_thick_by_direct_absorption_percent": 17.3}, "ground_state": {"method": "r²SCAN+rVV10", "program": "dft", "energy_above_hull_meV_per_atom": 263, "magnetic_order": "none"}, "notes_on_the_results": {"notes": ["Every transition is moved up by 0.58 eV, which makes the least direct gap 1.97 eV, as in HSE06. The band gap in HSE06 is 1.83 eV, and without phonons nothing is absorbed between the two.", "The transition across r²SCAN+rVV10's least direct gap, at a point near k = (0, 0.07, −0.08), is allowed: its Kane energy 2|p|²/m is 1.74 eV, as a mean over polarisations.", "Some polarisation reaches 1 per μm at 1.97 eV, but from 2.66 to 3.03 eV none does, and only at 3.50 eV do they all. The first polarisation lies at 25° from c and the last at 36° from b, 89° apart. In between, the strongest absorption falls back to 0.00 per μm, at 2.78 eV.", "Up to 9 eV, the mean ε₂, smoothed by 0.1 eV, has 5 peaks, of which the lowest in energy and the most prominent are 9.3 at 2.1 eV, 2.9 at 3.9 eV, 7.7 at 4.9 eV and 2.9 at 8.7 eV.", "Light of 589 nm lies above the direct gap, so the index there is the real part of a complex one, which we haven't tested and which can change fast with the wavelength. The mean index doesn't rise from 656 nm to 486, where it is 2.89 and 1.52, so it has no Abbe number.", "The mean indices, the absorption, its onsets and the efficiency are from n and k averaged over the three principal polarisations, whose permittivities are the eigenvalues of the complex tensor. The electronic permittivity is the mean of those eigenvalues in the static limit, and so needn't be the mean index squared. At 589 nm the three polarisations have indices of 1.70, 2.16 and 5.37, and coefficients 4πk/λ of 0.50, 0.29 and 70 per μm. The principal polarisations aren't all linear here, so their indices differ from those of linear ones, which give the birefringence. The onsets that are given for single polarisations are for linear ones, which needn't be these. Where the polarisations differ much, a real film or powder can be far from their mean, depending on its grains' size and orientation.", "Sunlight (AM1.5G) offers 18.9 mA/cm² above the band gap of 1.83 eV, of which a film 500 nm thick on a mirror, with no reflection at its front, absorbs 12.4 by direct transitions. With only the radiative loss of a perfect absorber with that gap, a film's efficiency would be 17.3%.", "At photon energies where a polarisation has a negative ε₁ and an ε₂ under 0.05, it reflects light and hardly absorbs it, so its k counts as zero in the absorption, the onsets and the efficiency. That holds for a uniform film, and for these smeared lines, which have no far tails. Lines with tails could absorb much of that light, and so could a film of very fine grains, unless all three ε₁ are negative. Counting that k would raise the efficiency from 17.3 to 19.0%.", "The remaining notes are on the crystal's structure and ground state.", "In our tests on crystals of molecules, so narrow a gap in r²SCAN+rVV10 was typically 25 to 40% narrower than HSE06's, which may itself be too narrow."]}, "run_times": {"this_property": ["HSE06 single point with band energies (34 atoms, 40 k-points, bands at 5 k-points): 34 s on 32 vCPUs (AMD EPYC).", "r²SCAN+rVV10 single point with independent-particle optics (34 atoms, 40 k-points, 173 bands, k·p interpolation between the k-points): 20 s on 16 vCPUs (AMD EPYC).", "r²SCAN+rVV10 single point with independent-particle optics (34 atoms, 40 k-points, 1 k-point for the optics, 43 empty bands): 21 s on 16 vCPUs (AMD EPYC).", "Together these used 29 vCPU-minutes."]}}